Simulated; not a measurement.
{"formula": "Ba2V4Te3O18", "space_group": "C2/c", "property": "the gap, split-off energies, and Rashba and valley splittings of an insulator", "method": {"name": "a study of the band edges with spin–orbit coupling, starting from the crystal as relaxed in r²SCAN", "program": "dft", "settings": {"functional": "r2SCAN"}, "run_in": "r²SCAN with spin–orbit coupling", "as_run": ["The DFT code calculated the crystal again in r²SCAN with spin–orbit coupling, self-consistently and with no atom moved."], "in_general": "The DFT code finds the band edges self-consistently with spin–orbit coupling, on the ground state's structure. A Rashba or other linear coefficient is half the slope at which the spins' branches part, from where time reversal joins them. In r²SCAN, split-off energies lie typically 5% under the measurements in Carrier and Wei (arXiv:cond-mat/0403409). One giant Rashba splitting matches Sakano's photoemission (arXiv:1205.3005). The gaps are too narrow. The DFT code gives the levels and spins. Our own scripts take their differences and slopes, and take the crystal field out of a split-off energy by Hopfield's model."}, "notes": ["The DFT code calculated the crystal again in r²SCAN with spin–orbit coupling, self-consistently and with no atom moved.", "The crystal has an inversion, which with time reversal keeps every level twofold, so no band's spins are split."], "structure": {"cell": {"a": 19.897, "b": 5.672, "c": 14.824, "beta": 99.09}, "sites": [["Ba", "8f", 0.1648, 0.0761, 0.2937], ["V", "8f", 0.0169, 0.1014, 0.101], ["V", "8f", 0.2264, 0.0269, 0.0881], ["Te", "4e", 0, 0.635, 0.25], ["Te", "8f", 0.1102, 0.3965, 0.9681], ["O", "8f", 0.0264, 0.1814, 0.9822], ["O", "8f", 0.0442, 0.1438, 0.6848], ["O", "8f", 0.054, 0.2205, 0.3764], ["O", "8f", 0.0793, 0.278, 0.1483], ["O", "8f", 0.0909, 0.3157, 0.843], ["O", "8f", 0.167, 0.1209, 0.9872], ["O", "8f", 0.1962, 0.1863, 0.6443], ["O", "8f", 0.1942, 0.4258, 0.4359], ["O", "8f", 0.2371, 0.252, 0.1593]], "relaxed_in": "r²SCAN", "starting_structure": "a measured one from the Crystallography Open Database"}, "values": {"band_gap_with_spin–orbit_coupling_in_r²SCAN_in_eV": 3.19, "split-off_energy_of_the_valence_edge_in_r²SCAN_in_eV": null, "spin_splitting_at_the_valence_edge_in_r²SCAN_in_meV": 0, "linear_coefficient_of_the_valence_edge's_spin_splitting_in_r²SCAN_in_eV_Å": 0, "share_of_Rashba's_pattern_in_the_valence_edge's_spins_in_r²SCAN_in_%": 0, "share_of_the_valence_edge's_spins_on_one_axis_in_r²SCAN_in_%": null, "overall_share_of_the_valence_edge's_spins_on_one_axis_in_r²SCAN_in_%": null, "split-off_energy_of_the_conduction_edge_in_r²SCAN_in_eV": null, "spin_splitting_at_the_conduction_edge_in_r²SCAN_in_meV": 0, "linear_coefficient_of_the_conduction_edge's_spin_splitting_in_r²SCAN_in_eV_Å": 0, "share_of_Rashba's_pattern_in_the_conduction_edge's_spins_in_r²SCAN_in_%": 0, "share_of_the_conduction_edge's_spins_on_one_axis_in_r²SCAN_in_%": null, "overall_share_of_the_conduction_edge's_spins_on_one_axis_in_r²SCAN_in_%": null, "valley_splitting_of_the_valence_edge_in_r²SCAN_in_meV": 0}, "notes_on_the_results": {"notes": ["Band gap with the coupling: 3.19 eV, indirect, from the zone-boundary point k = (0.5, 0.5, 0) to a point near k = (0, 0.17, 0), against 3.20 eV without it. At the valence edge's k-point the direct gap is only 39 meV wider. Here k is in the reciprocal axes of the conventional cell.", "Without the coupling, neither edge is a threefold level that lies clear of the other bands, so no split-off energy is given."]}, "run_times": {"this_calculation": ["r²SCAN+SOC single point with band energies (54 atoms, 15 k-points, with a search for the band edges over many further k-points): 58 s on 16 vCPUs (AMD EPYC)."]}}